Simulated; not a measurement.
{"formula": "KAu(IO3)4", "space_group": "C2", "property": "relaxed structure and formation energy", "method": {"name": "r²SCAN", "program": "dft", "known_error": "On oxides and halides in our tests, it missed measured formation enthalpies by 0.07 eV per atom and volumes by 1% on average. Its competing phases and elements may have used any of our builds. Put on one zero, their energies agreed within 0.13 meV per atom in nine of ten, but about one magnetic run in fifty ended in another state."}, "notes": ["A learned potential took the relaxation's first steps, and DFT finished it. No distortion of lower symmetry was looked for, except any that an order of spins or orbitals brings, so the crystal may be unstable against one.", "The values with spin–orbit coupling rest on a further run, with no atom moved. All the others leave it out.", "The hull is built from a list of measured and predicted phases of these elements, in the same method. Most of those were relaxed by a learned potential and then loosely by DFT, which in a few left the potential's cell as it was.", "In our tests the cohesive energies of 22 transition metals missed by 0.4 eV per atom on average, and a compound carries its elements' errors in proportion.", "A label such as I1 counts that element's sites, in the structure's order.", "The formation energy is relative to bcc K, fcc Au, solid I₂ and O₂ molecules.", "In our tests on compounds of Rh, Ir, Pd, Pt or Au with oxygen or a halogen, the gap in r²SCAN was typically 30 to 50% narrower than HSE06's, which may itself be too wide."], "structure": {"cell": {"a": 13.477, "b": 5.485, "c": 8.373, "beta": 108.96}, "sites": [["K", "2a", 0, -0.008, 0], ["Au", "2b", 0, 0.8187, 0.5], ["I", "4c", 0.1533, 0.506, 0.3423], ["I", "4c", 0.1786, 0.5553, 0.8341], ["O", "4c", 0.0263, 0.4297, 0.1983], ["O", "4c", 0.1029, 0.8366, 0.7308], ["O", "4c", 0.1177, 0.82, 0.4043], ["O", "4c", 0.15, 0.3466, 0.5291], ["O", "4c", 0.1984, 0.1473, 0.1888], ["O", "4c", 0.1962, 0.6819, 0.0409]], "relaxed_in": "r²SCAN", "before_relaxation": {"source": "a calculated one from the Materials Project", "space_group": "C2", "cell": {"a": 13.733, "b": 5.687, "c": 8.515, "beta": 108.99}, "sites": [["K", "2a", 0, 0, 0], ["Au", "2b", 0, 0.8092, 0.5], ["I", "4c", 0.1501, 0.5033, 0.3407], ["I", "4c", 0.181, 0.5601, 0.8343], ["O", "4c", 0.0239, 0.4287, 0.1963], ["O", "4c", 0.1024, 0.8292, 0.7301], ["O", "4c", 0.1168, 0.8112, 0.403], ["O", "4c", 0.1501, 0.3477, 0.5279], ["O", "4c", 0.1979, 0.1522, 0.1907], ["O", "4c", 0.1976, 0.6871, 0.0388]]}}, "values": {"formation_energy_eV_per_atom": -0.456, "energy_above_hull_meV_per_atom": 0, "cohesive_energy_eV_per_atom": 2.87, "band_gap_eV": 2.66, "gap_is_direct": false, "least_direct_gap_eV": 2.75, "density_g_per_cm3": 5.31, "volume_Å3_per_atom": 16.26, "magnetic_order": "none", "formation_energy_with_spin_orbit_eV_per_atom": -0.447, "band_gap_with_spin_orbit_eV": 2.68, "least_direct_gap_with_spin_orbit_eV": 2.75, "dimensions_of_bonding": 3, "is_polar": true, "nearest_neighbours_Å": {"I–O": 1.79, "Au–O": 1.98, "K–O": 2.76}, "neighbours": {"K": "12 O at 2.76 to 3.47 Å", "Au": "4 O (2 at 1.98 and 2 at 2.00 Å) [AuO₄ square]", "I1 and I2": "3 O at 1.79 to 1.91 Å [IO₃ trigonal pyramid]", "O1": "1 I at 1.79 Å and 2 K at 2.87 and 3.47 Å", "O2 and O3": "1 I at 1.90 to 1.91 Å, 1 Au at 1.98 to 2.00 Å (I–O–Au 114 to 120°) and 1 K at 3.12 to 3.37 Å", "O4": "1 I at 1.80 Å", "O5 and O6": "1 I at 1.80 to 1.81 Å and 1 K at 2.76 to 3.07 Å"}, "lowest_mixture_of_other_formulas": [{"formula": "K2Au(IO3)5", "space_group": "Cmc2_1", "share_of_atoms": 0.639, "formation_energy_eV_per_atom": -0.587, "structure_is_from": "the Materials Project"}, {"formula": "I2O5", "space_group": "P2_1/c", "share_of_atoms": 0.194, "formation_energy_eV_per_atom": -0.221, "structure_is_from": "the Materials Project"}, {"formula": "AuO(IO3)", "space_group": "Pnma", "share_of_atoms": 0.167, "formation_energy_eV_per_atom": -0.19, "structure_is_by_analogy": true}], "energy_above_that_mixture_meV_per_atom": -6}, "notes_on_the_results": {"notes": ["Through its 4 O, Au shares corners with 4 I. Through its 3 O, each I shares a corner with 1 Au. That count leaves out K.", "Another structure of this formula, one from the Materials Project in space group P1, lies 2 meV per atom below the crystal, which counts as a tie, and its volume is about 2% larger.", "The relaxed crystal is itself among the listed phases, one from the Materials Project, and the Materials Project or the COD lists a sample in its space group.", "No moments survive from a start with parallel spins.", "The band gap is indirect, from a point near k = (0, 0.2, 0.5) to the zone-boundary point k = (1, 0, −0.5). The least direct gap lies at the zone-boundary point k = (0.5, 0.5, 0). Here k is in the reciprocal axes of the conventional cell."]}, "run_times": {"relaxation_and_ground_state": ["The learned potential PET-MAD, first guess at the structure, which DFT may not use (18 atoms): 14 s on 4 vCPUs (AMD EPYC).", "r²SCAN single point, 2 runs (18 atoms): 15 s (30 k-points) and 28 s (36 k-points, spin-polarised) on 4 vCPUs (AMD EPYC).", "r²SCAN single point (18 atoms, 135 k-points): 15 s on 16 vCPUs (AMD EPYC).", "r²SCAN relaxation (18 atoms, 36 k-points, 8 steps): 21 s on 16 vCPUs (AMD EPYC).", "r²SCAN single point with band energies, 3 runs (18 atoms, 36 k-points): from 16 s (bands at 87 k-points) to 16 s (bands at 45 k-points) on 16 vCPUs (AMD EPYC), summing to 48 s.", "r²SCAN+SOC single point with band energies (18 atoms, 30 k-points, bands at 12 k-points): 28 s on 16 vCPUs (AMD EPYC).", "Together these used 34 vCPU-minutes."]}}